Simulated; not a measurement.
{"formula": "Rh4ZnSi2", "space_group": "P4/mmm", "property": "optical response and colour of a metal", "method": {"name": "r²SCAN", "program": "dft", "known_error": "In our tests on 21 metals, its reflectance near 633 nm missed the measured one by 4 percentage points in the median, but by 19 to 28 in copper, TiN and AuAl₂, and in an earlier test by 38 in VN."}, "notes": ["The spectrum is that of independent particles, without local fields or spin–orbit coupling. The free electrons' damping isn't calculated, but taken as 0.1 eV. The transitions between bands are smeared by 0.1 eV, and their lifetimes, which would smooth peaks and dips, are left out.", "A reflectance is a flat surface's at normal incidence, and the colour is that of its mirror reflection in daylight. They and ε are means over polarisations. The film is free-standing and has that mean ε, and the sunlight is AM1.5G. The sphere is far smaller than the wavelength, and a value for a range is a mean over photon energy.", "The lowest plasmon is taken as the first energy at which ε₁ rises through zero with an ε₂ under 2, or under 5 if that zero is sharp. The strongest peak of energy loss can lie far higher. Over 8 eV ε₁ often grazes zero, so the plasmon can be many eV wide, and another zero could have counted. Its energy hasn't been tested against measurement."], "structure": {"cell": {"a": 4.059, "c": 5.734}, "sites": [["Rh", "4i", 0, 0.5, 0.2577], ["Zn", "1a", 0, 0, 0], ["Si", "1b", 0, 0, 0.5], ["Si", "1c", 0.5, 0.5, 0]], "relaxed_in": "r²SCAN", "starting_structure": "a calculated one from the Alexandria database"}, "values": {"unscreened_plasma_energy_of_free_electrons_eV": 6.23, "polarisation_of_plasmon_and_onset": "none, as they are those of the mean ε", "lowest_plasmon_eV": 20.9, "interband_onset_eV": null, "reflectance_percent": {"450 nm": 47, "550 nm": 49, "633 nm": 52, "650 nm": 53}, "permittivity_at_633_nm": {"ε1": -1.5, "ε2": 16}, "interband_ε2": {"0.5 eV": 19, "0.75 eV": 15, "1 eV": 16, "1.25 eV": 16, "1.5 eV": 17, "2 eV": 15, "3 eV": 11, "5 eV": 6.6}, "plasmonic_quality_−ε1/ε2_at_633_nm": 0.1, "colour_CIELAB": {"L*": 76, "a*": 1, "b*": 2, "C*": 2}, "sunlight_absorbed_by_an_opaque_piece_percent": 41, "daylight_through_a_10_nm_film_percent": 29, "width_of_hyperbolic_range_eV": 0.0, "absorption_of_a_small_sphere_in_water_um2_per_um3": {"400 to 700 nm": 19, "700 to 1350 nm": 7.1}, "mean_interband_ε2_from_800_to_2500_nm": 16}, "ground_state": {"method": "r²SCAN", "program": "dft", "energy_above_hull_meV_per_atom": 9, "magnetic_order": "none"}, "notes_on_the_results": {"notes": ["The free electrons' plasma energy is 6.23 eV (6.2 across c and 6.3 along c). The mean ε₁ first rises through zero at 3.12 eV, but with an ε₂ of 9.9 that is too damped to count as a plasmon. The lowest zero that is sharp, or has little loss, is the plasmon at 20.90 eV.", "Up to 8 eV, the mean ε₂ of the transitions between bands has a local peak of 7.2 at 5.9 eV. It is already over 1 at 0.3 eV, the lowest energy that is looked at, so no onset is given. A clear window, in which it stays under 1 just above the plasmon, is looked for only where the plasmon lies under 5 eV.", "At 633 nm, by axis, ε is −2.6 + 15i across c and 0.59 + 16i along c. Depending on the polarisation, it reflects 53% across c and 49% along c, a contrast of 4 points.", "The absorption of a small sphere of it in water has no strong, clear peak between 0.5 and 5 eV, but rises to 68 μm² per μm³ by 5 eV. The sphere's plasmon needs ε₁ near −3.5 and a small ε₂.", "From 1.75 eV to 2.51 eV, ε₁ is negative for one polarisation and positive for another, and that is the widest of several such stretches. But to count as hyperbolic it has to be larger in size than ε₂ in both, and no such range is 0.05 eV wide. Within that stretch it comes nearest at 2.00 eV, where ε is −2.1 + 15i across c and 0.62 + 16i along c."]}, "run_times": {"this_property": ["r²SCAN single point with independent-particle optics (7 atoms, 640 k-points, 51 empty bands): 7.3 min on 4 vCPUs (AMD EPYC)."]}}